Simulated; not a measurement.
{"material": "Bi(0001) on Mo₂C(111) (ζ-Fe₂N structure)", "family": "metal films on conducting carbides and nitrides", "design": {"metal": "Bi(0001)", "substrate": "Mo2C(111)"}, "interface": "Bi(0001) on Mo₂C(111) (ζ-Fe₂N structure)", "metal_structure": "α-arsenic", "model": "A clean film on a clean face, at 0 K. It is strained to a common cell with at least six of its atoms to a layer, and never to a smaller one or a multiple of that, even where the two lattices match, so it usually meets the face at many different sites. The work of adhesion is the work to part them, or twice the metal's surface energy if that is less. The contact angle follows from it by the Young–Dupré equation.", "method": "r²SCAN+rVV10 with PAW at 450 eV, in the DFT code. The learned potential PET-MAD searched for the face's reconstruction and the film's placing, and DFT relaxed the lowest that it found, with the ceramic's lower half held and the film's outer layers rigid. There is no dipole correction. Each material's crystal and surface energy, and an insulator's band edges, were calculated once beforehand, and aren't among this design's timed runs.", "check_against_measurements": {"summary": "The work of adhesion was compared with published wetting, mostly read at second hand (Samsonov 1980, Xiao 1996, Nicholas 1998, Frage 2002, and others). Nearly all is of liquid drops, whose works were divided by 0.78, the median ratio of the liquids' measured tensions to the calculated surface energies. Only six pairs on these crystals were scored, too few for a verdict. Changes between Ag, Cu, Co and Ni on TiN were 0.89 J/m² off, against 1.68 for predicting none. The one change of substrate was 2.7 J/m² off, against a single doubtful angle for Co on ZrN, so the least change is supported only for a change of metal. On TiN and TiC, Ag, Cu, Co and Sn came out 0.5 to 1.2 J/m² too high. Pairs that reacted in the laboratory or were disputed were left out, though some are allowed here, such as Co on TiC. The angle was not scored, and the height is unchecked. Those six are all on the rock salt structure. Two that were found later, Cu on Mo₂C and Ag on Ti₂SnC, were missed by 0.1 and 0.2 J/m². The second was calculated to wet fully, so its value is just twice silver's surface energy. The other structures are unchecked, as are films of Sb, Bi and compounds.", "properties": {"work of adhesion": {"bar": "missed, with an error in a change of 1.30 J/m² where at most 0.45 was allowed, on 4 independent changes where 8 were needed", "least_change_taken_as_resolved": "1.5 J/m²"}}}, "warnings": ["There is no spin–orbit coupling, which weakens the bonds of metallic bismuth, and lowers the conduction edge of a compound of lead or bismuth."], "caution": "Some of these results are doubtful; see the notes after them.", "work_of_adhesion_J_per_m2": 0.62, "work_to_part_J_per_m2": 1.92, "work_to_part_before_sides_relax_J_per_m2": 2.92, "work_to_part_by_PET_MAD_J_per_m2": 1.45, "contact_angle_degrees": 0, "metal_surface_energy_J_per_m2": 0.31, "ceramic_surface_energy_mean_of_both_faces_J_per_m2": 3.09, "first_layer_above_highest_ceramic_atom_angstrom": 1.42, "first_layer_to_nearest_ceramic_atom": {"Bi–Mo": {"least_angstrom": 2.81, "mean_angstrom": 2.89}, "Bi–C": {"least_angstrom": 2.6, "mean_angstrom": 3.29}}, "in_the_top_angstrom_of_a_cell_of_the_bare_face": "3 Mo and 2 C", "area_angstrom2": 146.9, "film_principal_strains": [0.0699, -0.03], "angle_as_laid_between_film_shortest_in_plane_bond_and_face_shortest_repeat_degrees": 21.3, "k_mesh": [3, 2, 1], "crystals": ["Mo₂C is indexed in Pbcn, with a = 4.718 Å, b = 6.040 Å, c = 5.197 Å, as DFT relaxed it. It started from the Materials Project's entry mp-1552, which PET-MAD relaxed first.", "Bi is indexed in R-3m, with a = 4.521 Å, c = 12.034 Å, as DFT relaxed it. It started from the Crystallography Open Database's entry 9009658, which PET-MAD relaxed first."], "structure_relaxed_by_PET_MAD": {"cell_angstrom": [[-3.171, 6.978, 0.0], [-17.888, -6.978, 0.0], [0.0, 0.0, 30.971]], "elements": ["Mo", "Mo", "Mo", "Mo", "Mo", "Mo", "Mo", "Mo", "Mo", "C", "C", "C", "C", "C", "C", "Mo", "Mo", "Mo", "Mo", "Mo", "Mo", "C", "C", "C", "C", "C", "C", "Mo", "Mo", "Mo", "Mo", "Mo", "Mo", "Mo", "Mo", "Mo", "Mo", "Mo", "Mo", "Mo", "Mo", "Mo", "Mo", "Mo", "Mo", "C", "C", "C", "C", "C", "C", "Mo", "Mo", "Mo", "Mo", "Mo", "Mo", "C", "C", "C", "C", "C", "C", "Mo", "Mo", "Mo", "Mo", "Mo", "Mo", "Mo", "Mo", "Mo", "Mo", "Mo", "Mo", "Mo", "Mo", "Mo", "Mo", "Mo", "Mo", "C", "C", "C", "C", "C", "C", "Mo", "Mo", "Mo", "Mo", "Mo", "Mo", "C", "C", "C", "C", "C", "C", "Mo", "Mo", "Mo", "Mo", "Mo", "Mo", "Mo", "Mo", "Mo", "Bi", "Bi", "Bi", "Bi", "Bi", "Bi", "Bi", "Bi", "Bi", "Bi", "Bi", "Bi", "Bi", "Bi", "Bi", "Bi", "Bi", "Bi", "Bi", "Bi", "Bi", "Bi", "Bi", "Bi", "Bi", "Bi", "Bi", "Bi", "Bi", "Bi", "Bi", "Bi", "Bi", "Bi", "Bi", "Bi", "Bi", "Bi", "Bi", "Bi", "Bi", "Bi", "Bi", "Bi", "Bi", "Bi", "Bi", "Bi"], "positions_angstrom": [[-11.291, 0.836, 5.5], [-4.272, 0.836, 5.5], [-18.311, 0.836, 5.5], [-8.486, 0.463, 6.064], [-1.466, 0.463, 6.064], [-15.506, 0.463, 6.064], [-13.281, -1.49, 6.278], [-6.262, -1.49, 6.278], [-20.301, -1.49, 6.278], [-9.851, 2.102, 6.064], [-2.832, 2.102, 6.064], [-13.7, -4.876, 6.064], [-8.293, -1.649, 6.086], [-4.445, 5.328, 6.086], [-15.313, -1.649, 6.086], [-10.319, -1.716, 6.608], [-6.471, 5.262, 6.608], [-17.339, -1.716, 6.608], [-11.352, 3.382, 6.91], [-4.332, 3.382, 6.91], [-15.2, -3.595, 6.91], [-10.26, -3.76, 6.891], [-6.412, 3.217, 6.891], [-17.28, -3.76, 6.891], [-11.796, -0.235, 7.039], [-4.776, -0.235, 7.039], [-18.816, -0.235, 7.039], [-8.456, 3.144, 7.264], [-1.436, 3.144, 7.264], [-12.304, -3.834, 7.264], [-13.312, 1.204, 7.472], [-6.292, 1.204, 7.472], [-17.16, -5.774, 7.472], [-10.313, 0.91, 8.03], [-3.293, 0.91, 8.03], [-17.332, 0.91, 8.03], [-8.18, -0.946, 8.271], [-4.332, 6.031, 8.271], [-15.2, -0.946, 8.271], [-12.301, -1.238, 8.809], [-5.282, -1.238, 8.809], [-19.321, -1.238, 8.809], [-10.09, -3.168, 9.06], [-6.242, 3.809, 9.06], [-17.11, -3.168, 9.06], [-13.754, 0.193, 9.286], [-6.734, 0.193, 9.286], [-17.602, -6.784, 9.286], [-12.168, -3.296, 9.286], [-8.32, 3.682, 9.286], [-19.188, -3.296, 9.286], [-10.398, 3.549, 9.51], [-3.379, 3.549, 9.51], [-14.247, -3.429, 9.51], [-8.158, 1.666, 9.863], [-1.14, 1.652, 9.85], [-15.171, 1.659, 9.88], [-10.219, 1.52, 10.062], [-3.222, 1.515, 10.069], [-14.074, -5.462, 10.093], [-8.676, -1.982, 10.062], [-4.834, 4.972, 10.083], [-15.694, -2.011, 10.095], [-12.295, 1.378, 10.222], [-5.31, 1.4, 10.273], [-16.156, -5.587, 10.274], [-10.125, -0.529, 10.55], [-3.094, -0.538, 10.562], [-17.105, -0.54, 10.593], [-7.227, -0.832, 11.055], [-3.356, 6.117, 11.018], [-14.238, -0.847, 11.059], [-12.022, -2.68, 11.312], [-8.211, 4.307, 11.326], [-19.057, -2.687, 11.31], [-9.083, -3.008, 11.844], [-5.226, 3.977, 11.909], [-16.08, -3.036, 11.919], [-10.07, 2.074, 12.085], [-3.08, 2.022, 12.085], [-13.91, -4.953, 12.123], [-10.559, -1.562, 12.365], [-6.717, 5.42, 12.344], [-17.567, -1.61, 12.379], [-12.159, 1.924, 12.227], [-5.123, 1.967, 12.385], [-15.96, -5.061, 12.397], [-14.217, 1.79, 12.475], [-7.186, 1.846, 12.584], [-18.044, -5.201, 12.495], [-12.054, -0.079, 12.767], [-5.055, -0.072, 12.746], [-19.074, -0.13, 12.73], [-7.063, -0.184, 13.136], [-3.209, 6.701, 13.056], [-14.104, -0.173, 13.155], [-8.717, 3.214, 13.134], [-1.714, 3.156, 13.042], [-12.477, -3.807, 13.157], [-9.098, -0.283, 13.137], [-2.064, -0.367, 13.275], [-16.13, -0.371, 13.276], [-6.939, -2.257, 13.522], [-3.043, 4.69, 13.532], [-13.79, -2.228, 13.464], [-10.988, -2.673, 13.993], [-7.368, 4.456, 14.021], [-18.186, -2.74, 13.99], [-15.786, 1.356, 15.857], [-15.584, 6.097, 15.757], [-18.625, -0.317, 15.532], [-18.9, 4.016, 15.314], [-24.974, 0.41, 15.364], [-26.103, 4.913, 15.754], [-29.697, -4.491, 14.707], [-27.935, 2.036, 15.546], [-18.248, 2.019, 17.682], [-18.183, 5.998, 17.617], [-21.615, 1.405, 15.377], [-23.164, 3.884, 16.334], [-29.87, -1.183, 15.826], [-30.072, 4.785, 16.379], [-14.054, 3.734, 17.061], [-30.643, 1.816, 17.135], [-16.578, 3.779, 19.847], [-12.756, 1.162, 19.847], [-21.05, 2.034, 19.847], [-17.228, -0.582, 19.847], [-25.522, 0.29, 19.847], [-21.7, -2.326, 19.847], [-29.994, -1.454, 19.847], [-26.172, -4.071, 19.847], [-15.521, 1.453, 21.459], [-14.871, 5.814, 21.459], [-19.993, -0.291, 21.459], [-19.343, 4.069, 21.459], [-24.465, -2.036, 21.459], [-23.815, 2.325, 21.459], [-28.937, -3.78, 21.459], [-28.286, 0.581, 21.459], [-18.286, 1.744, 23.858], [-17.635, 6.105, 23.858], [-22.758, -0.001, 23.858], [-22.107, 4.36, 23.858], [-27.229, -1.745, 23.858], [-26.579, 2.616, 23.858], [-13.814, 3.488, 23.858], [-31.051, 0.872, 23.858], [-16.578, 3.779, 25.471], [-12.756, 1.162, 25.471], [-21.05, 2.034, 25.471], [-17.228, -0.582, 25.471], [-25.522, 0.29, 25.471], [-21.7, -2.326, 25.471], [-29.994, -1.454, 25.471], [-26.172, -4.071, 25.471]]}, "structure_relaxed_by_DFT": {"cell_angstrom": [[-3.171, 6.978, 0.0], [-17.888, -6.978, 0.0], [0.0, 0.0, 30.971]], "elements": ["Mo", "Mo", "Mo", "Mo", "Mo", "Mo", "Mo", "Mo", "Mo", "C", "C", "C", "C", "C", "C", "Mo", "Mo", "Mo", "Mo", "Mo", "Mo", "C", "C", "C", "C", "C", "C", "Mo", "Mo", "Mo", "Mo", "Mo", "Mo", "Mo", "Mo", "Mo", "Mo", "Mo", "Mo", "Mo", "Mo", "Mo", "Mo", "Mo", "Mo", "C", "C", "C", "C", "C", "C", "Mo", "Mo", "Mo", "Mo", "Mo", "Mo", "C", "C", "C", "C", "C", "C", "Mo", "Mo", "Mo", "Mo", "Mo", "Mo", "Mo", "Mo", "Mo", "Mo", "Mo", "Mo", "Mo", "Mo", "Mo", "Mo", "Mo", "Mo", "C", "C", "C", "C", "C", "C", "Mo", "Mo", "Mo", "Mo", "Mo", "Mo", "C", "C", "C", "C", "C", "C", "Mo", "Mo", "Mo", "Mo", "Mo", "Mo", "Mo", "Mo", "Mo", "Bi", "Bi", "Bi", "Bi", "Bi", "Bi", "Bi", "Bi", "Bi", "Bi", "Bi", "Bi", "Bi", "Bi", "Bi", "Bi", "Bi", "Bi", "Bi", "Bi", "Bi", "Bi", "Bi", "Bi", "Bi", "Bi", "Bi", "Bi", "Bi", "Bi", "Bi", "Bi", "Bi", "Bi", "Bi", "Bi", "Bi", "Bi", "Bi", "Bi", "Bi", "Bi", "Bi", "Bi", "Bi", "Bi", "Bi", "Bi"], "positions_angstrom": [[-11.291, 0.836, 5.5], [-4.272, 0.836, 5.5], [-18.311, 0.836, 5.5], [-8.486, 0.463, 6.064], [-1.466, 0.463, 6.064], [-15.506, 0.463, 6.064], [-13.281, -1.49, 6.278], [-6.262, -1.49, 6.278], [-20.301, -1.49, 6.278], [-9.851, 2.102, 6.064], [-2.832, 2.102, 6.064], [-13.7, -4.876, 6.064], [-8.293, -1.649, 6.086], [-4.445, 5.328, 6.086], [-15.313, -1.649, 6.086], [-10.319, -1.716, 6.608], [-6.471, 5.262, 6.608], [-17.339, -1.716, 6.608], [-11.352, 3.382, 6.91], [-4.332, 3.382, 6.91], [-15.2, -3.595, 6.91], [-10.26, -3.76, 6.891], [-6.412, 3.217, 6.891], [-17.28, -3.76, 6.891], [-11.796, -0.235, 7.039], [-4.776, -0.235, 7.039], [-18.816, -0.235, 7.039], [-8.456, 3.144, 7.264], [-1.436, 3.144, 7.264], [-12.304, -3.834, 7.264], [-13.312, 1.204, 7.472], [-6.292, 1.204, 7.472], [-17.16, -5.774, 7.472], [-10.313, 0.91, 8.03], [-3.293, 0.91, 8.03], [-17.332, 0.91, 8.03], [-8.18, -0.946, 8.271], [-4.332, 6.031, 8.271], [-15.2, -0.946, 8.271], [-12.301, -1.238, 8.809], [-5.282, -1.238, 8.809], [-19.321, -1.238, 8.809], [-10.09, -3.168, 9.06], [-6.242, 3.809, 9.06], [-17.11, -3.168, 9.06], [-13.754, 0.193, 9.286], [-6.734, 0.193, 9.286], [-17.602, -6.784, 9.286], [-12.168, -3.296, 9.286], [-8.32, 3.682, 9.286], [-19.188, -3.296, 9.286], [-10.398, 3.549, 9.51], [-3.379, 3.549, 9.51], [-14.247, -3.429, 9.51], [-8.154, 1.671, 9.87], [-1.129, 1.66, 9.86], [-15.165, 1.658, 9.891], [-10.212, 1.528, 10.064], [-3.218, 1.525, 10.075], [-14.071, -5.449, 10.103], [-8.675, -1.986, 10.064], [-4.843, 4.966, 10.084], [-15.703, -2.015, 10.096], [-12.304, 1.382, 10.234], [-5.317, 1.406, 10.307], [-16.164, -5.588, 10.31], [-10.128, -0.543, 10.535], [-3.102, -0.541, 10.553], [-17.124, -0.544, 10.575], [-7.206, -0.839, 11.051], [-3.379, 6.125, 11.035], [-14.242, -0.847, 11.066], [-12.027, -2.663, 11.312], [-8.208, 4.335, 11.313], [-19.084, -2.651, 11.312], [-9.1, -2.973, 11.818], [-5.255, 3.984, 11.888], [-16.119, -3.01, 11.886], [-10.102, 2.097, 12.086], [-3.086, 2.055, 12.086], [-13.933, -4.921, 12.141], [-10.568, -1.542, 12.36], [-6.732, 5.432, 12.334], [-17.582, -1.59, 12.38], [-12.183, 1.936, 12.216], [-5.132, 1.984, 12.414], [-15.998, -5.045, 12.41], [-14.235, 1.815, 12.41], [-7.207, 1.848, 12.541], [-18.078, -5.191, 12.479], [-12.073, -0.069, 12.776], [-5.056, -0.048, 12.76], [-19.098, -0.119, 12.759], [-7.044, -0.188, 13.142], [-3.246, 6.722, 13.053], [-14.138, -0.138, 13.158], [-8.73, 3.255, 13.082], [-1.703, 3.196, 13.046], [-12.482, -3.806, 13.193], [-9.079, -0.228, 13.083], [-2.105, -0.362, 13.28], [-16.171, -0.3, 13.23], [-6.987, -2.274, 13.518], [-3.06, 4.71, 13.539], [-13.808, -2.207, 13.436], [-10.989, -2.655, 13.983], [-7.381, 4.466, 14.015], [-18.173, -2.713, 13.994], [-15.801, 1.339, 15.763], [-15.473, 6.156, 15.737], [-18.748, -0.387, 15.576], [-18.886, 4.011, 15.36], [-25.16, 0.362, 15.439], [-26.186, 4.884, 15.726], [-29.706, -4.468, 14.724], [-28.205, 1.959, 15.542], [-18.232, 1.929, 17.567], [-18.028, 6.04, 17.508], [-21.658, 1.387, 15.379], [-23.235, 3.871, 16.322], [-29.92, -1.081, 15.777], [-30.174, 4.679, 16.361], [-14.046, 3.586, 17.026], [-31.036, 1.655, 17.207], [-16.528, 3.74, 19.591], [-12.706, 1.123, 19.591], [-21.0, 1.995, 19.591], [-17.178, -0.621, 19.591], [-25.472, 0.251, 19.591], [-21.65, -2.366, 19.591], [-29.943, -1.493, 19.591], [-26.122, -4.11, 19.591], [-15.47, 1.414, 21.204], [-14.82, 5.775, 21.204], [-19.942, -0.33, 21.204], [-19.292, 4.03, 21.204], [-24.414, -2.075, 21.204], [-23.764, 2.286, 21.204], [-28.886, -3.819, 21.204], [-28.236, 0.542, 21.204], [-18.235, 1.705, 23.602], [-17.585, 6.066, 23.602], [-22.707, -0.04, 23.602], [-22.057, 4.321, 23.602], [-27.179, -1.784, 23.602], [-26.529, 2.577, 23.602], [-13.763, 3.449, 23.602], [-31.001, 0.832, 23.602], [-16.528, 3.74, 25.215], [-12.706, 1.123, 25.215], [-21.0, 1.995, 25.215], [-17.178, -0.621, 25.215], [-25.472, 0.251, 25.215], [-21.65, -2.366, 25.215], [-29.943, -1.493, 25.215], [-26.122, -4.11, 25.215]]}, "work_of_adhesion_is_capped": "The calculated work to part is larger than the metal's own work of cohesion, so the work of adhesion is the latter. The work to part is the interface's, and a margin of under about 0.1 J/m² doesn't settle which would break first.", "notes_on_the_results": {"warnings": ["The first layer's atoms have moved sideways against one another by 1.6 Å in rms, so that layer has turned or rearranged under the rest of the film, and the results are for that structure. In PET-MAD this placing takes 1.45 J/m² to part, against a median of 1.40 for all 16.", "Relaxed from where they part, the two sides would give 2.12 J/m². The work to part is less, since a side lies lower when it's relaxed as it was first made.", "In every placing that PET-MAD tried, some atom left its layer, so this interface is not abrupt."]}, "run_times": ["search of a film's placings with PET-MAD (156 atoms): 296 s on 16 vCPUs (AMD EPYC).", "r²SCAN+rVV10 relaxation of a slab, 6 runs (48 to 156 atoms): 32 to 1,667 s each on 16 vCPUs (AMD EPYC, Intel Xeon)."]}